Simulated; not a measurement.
{"fragment": "WF", "formula": "WF", "face": "W(110)", "about": "Part of a network of reactions for the thermal atomic layer deposition of W on itself. The slab was cut from the crystal at rev-vdW-DF2's lattice (a = 3.172 Å), and is 6.7 Å thick, with its lowest 50% of atoms held. In rev-vdW-DF2's tests of this slab with Cl, CO and an adatom, a finer k-mesh than the energies' moved an energy of adsorption by up to 0.04 eV (2.1%), a wider cell (where the site was the same) by 0.010 eV (0.5%), and more held layers by 0.02 eV (0.8%), where the percentages are of those energies' mean size.", "method": "Plane-wave PAW DFT. rev-vdW-DF2 made the structures and vibrations, from starts that learned potentials proposed, and r²SCAN+rVV10, optB88-vdW and RPBE are single points on those structures. optB88-vdW is close kin to rev-vdW-DF2, so their agreement shows little, and RPBE has no dispersion, so it binds large fragments too weakly. A star marks what is adsorbed. Each fragment is alone in its cell on a clean face, where a film that grows is crowded and rough. Energies are electronic, with no zero-point energy unless they say so. The slab is W64, with its lowest 32 atoms held, in a cell of 1.14 nm² by 22.5 Å, with a dipole correction. Its k-mesh is 3×3 for structures and 3×3 for energies, which are extrapolated from a Gaussian smearing of 0.2 eV. Each energy had a search for lower electronic states. rev-vdW-DF2's also tested for a magnet, and the other methods have spin only where it found one. Free molecules and solids were relaxed in rev-vdW-DF2 too, in cells and meshes of their own, and each method has one cutoff for them and the slab. Atoms count as bonded within 1.22 times the sum of their covalent radii plus 0.1 Å, and hollows of different stacking aren't told apart. Wavenumbers are with the slab held still, so by the reduced mass the stretch of a bond to one of its atoms is too low, by up to about half where that atom is much the lighter.", "search": "The learned potential PET-MAD relaxed 40 starts, which were made by docking it at random sites. It then tried 16 changes to the lowest. Another learned potential relaxed 48 more starts. DFT relaxed 3 of the proposed structures.", "known_errors": ["Against 9 binding energies of H, O and small molecules on Ru, Rh and Ir, derived from measurements, the mean absolute error was 0.33 eV (29% of the mean size) in rev-vdW-DF2, 0.49 (43%) in r²SCAN+rVV10, 0.33 (29%) in optB88-vdW and 0.29 (25%) in RPBE. In rev-vdW-DF2, all of them were too strong. RPBE's error is mostly that of NH₃ and two alkanes, which it binds too weakly or not at all. In rev-vdW-DF2, 7 differences between them of over 0.2 eV (0.61 on average) were 25% off, and 100% had the right sign. So rev-vdW-DF2 missed our pass mark (0.2 eV and 25%, with differences under 50% off and 85% right in sign). Trends between faces are barely tested. No measured case had a halogen, a precursor or a large ligand, or was on Mo or a compound.", "In all 26 whole reactions that were checked against tabulated enthalpies (of metal halides, carbonyls and RuO₄), all four methods put the way from the gaseous precursor to the film too far uphill, by a mean 1.6 to 1.9 eV a molecule (47% to 57% of the mean size). Their spread doesn't show this error, and how it's shared among the steps is unknown.", "A random 75 early fragments were searched again, about three times as hard and from another seed. In rev-vdW-DF2 that found a state over 0.1 eV lower (3% of a mean formation energy) in 6 of them, by at most 0.8 eV. The larger ones among them had had about 50 to 65 starts on PET-MAD, where later ones have 112."], "first_starts_that_became_something_else_on_PET-MAD": {"W* + F*": 2}, "formation_energy_eV": {"reaction": "W(solid) + HF(g) → WF* + 0.5 H2(g)", "rev-vdW-DF2": -0.52, "r²SCAN+rVV10": -0.63, "optB88-vdW": -0.66, "RPBE": -0.51, "range": "0.15 eV, 26% of their mean size (0.14 eV without RPBE)", "signs": "agree"}, "in_rev-vdW-DF2": {"bonded": "W to 4 W", "bonds_to_the_slab_Å": {"W1–W(s)": [2.52, 2.52, 2.8, 2.8]}, "own_bonds_Å": {"W1–F2": 1.89}, "bader_charge_e": -0.14, "bader_charges_e": {"W1": 0.51, "F2": -0.65}, "work_function_eV": {"clean": 5.02, "with_it": 5.44}, "d_band_centre_of_the_bonded_atoms_when_clean_eV": 0.0, "largest_move_of_a_slab_atom_Å": 0.13, "wavenumbers_cm-1": "41 64 108 151 168 616", "structure_Å": "W1 0.00 0.00 1.88; F2 0.00 0.00 3.77; W(s) 1.77 -1.25 0.11; W(s) 0.96 1.36 -0.01; W(s) -0.96 -1.36 -0.01; W(s) -1.77 1.25 0.11"}, "run_times": ["a search for a fragment's poses with the learned potential PET-MAD (66 atoms): 92 s on 16 vCPUs (Intel Xeon).", "relaxations with a learned potential, and not DFT (66 atoms): 5 s on one shared H100.", "rev-vdW-DF2 relaxation of a slab, 4 runs (64 to 66 atoms): 78 to 371 s each on 16 vCPUs (AMD EPYC, Intel Xeon).", "rev-vdW-DF2 single point on a slab, with a search for lower electronic states, 3 runs (64 to 66 atoms): 35 to 870 s each on 16 vCPUs (AMD EPYC, Intel Xeon).", "r²SCAN+rVV10 single point on a slab, with a search for lower electronic states, 2 runs (64 to 66 atoms): 196 to 428 s each on 16 vCPUs (Intel Xeon).", "optB88-vdW single point on a slab, with a search for lower electronic states, 2 runs (64 to 66 atoms): 60 to 75 s each on 16 vCPUs (AMD EPYC, Intel Xeon).", "RPBE single point on a slab, with a search for lower electronic states, 2 runs (64 to 66 atoms): 36 to 43 s each on 16 vCPUs (AMD EPYC).", "rev-vdW-DF2 force constants of an adsorbate by finite differences in the DFT code (66 atoms): 261 s on 16 vCPUs (AMD EPYC)."]}